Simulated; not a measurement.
{"formula": "Cu", "space_group": "Fm-3m", "property": "the elastic constants, and the bulk, shear and Young's moduli", "method": {"name": "small strains, starting from the crystal as relaxed in r²SCAN+rVV10", "program": "our DFT code", "run_in": "r²SCAN+rVV10", "as_run": ["Our DFT code strained the relaxed crystal, in r²SCAN+rVV10."], "in_general": "The cell is strained slightly along each independent direction, its atoms are relaxed, and the elastic constants are read from the stresses, in the ground state's own method and magnetic order. The moduli are Hill's means for a dense polycrystal at 0 K. They say how a perfect crystal gives at first, and nothing of when it yields or breaks. Our DFT code, VASP or ABINIT gives the forces and stresses, and our own scripts fit the constants to them. Outside our DFT code they also relax the atoms, and they correct VASP's stress for its cutoff."}, "notes": ["Our DFT code strained the relaxed crystal, in r²SCAN+rVV10."], "caution": "Some of these results are doubtful; see the notes after them.", "values": {"bulk_modulus_in_GPa": 172, "shear_modulus_in_GPa": 61, "Young's_modulus_in_GPa": 162}, "structure": {"cell": {"a": 3.561}, "sites": [["Cu", "4a", 0, 0, 0]], "relaxed_in": "r²SCAN+rVV10", "starting_structure": "a measured one from the Crystallography Open Database"}, "notes_on_the_results": {"notes": ["Elastic constants in GPa (atoms relaxed under strains of about 2%): C₁₁ = 211, C₁₂ = 152, C₄₄ = 96.7.", "A polycrystal, by Hill's mean: bulk modulus 172 GPa, shear modulus 60.5 GPa, Young's modulus 162 GPa, Poisson's ratio 0.34. The crystal is so anisotropic that the mean is only a rough guide, since Reuss's and Voigt's bounds put the shear modulus between 51.1 and 70.0 GPa."]}, "run_times": {"this_calculation": ["Our DFT code, r²SCAN+rVV10 relaxation in a fixed cell for the elastic constants, 2 runs (1 atom, 32×32×32 k-mesh, 1 step): 5 to 7 s each on 16 vCPUs (AMD EPYC)."]}}